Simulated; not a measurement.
{"material": "amorphous SiO₂/largely crystalline HfO₂ with an oxide layer of 75% Ag and 25% B", "family": "dipole layers between amorphous silica and largely crystalline hafnia", "design": {"dopant": "B", "codopant": "Ag", "share": 75}, "added_cations_1e14_per_cm2": {"Ag": 5.44, "B": 1.81}, "method": "Learned potentials made this structure. NEP89 quenched the two films, and PET-MAD relaxed them, and then, with every mass set to 25 u, melted the middle of the stack at 5000 K, held it at 3200 K for 4.5 ps, cooled it to 1400 K in 9 ps and then to 100 K, and relaxed it. r²SCAN at 500 eV (PAW, Γ point, dipole correction) then relaxed it for up to 12 steps, towards 0.12 eV/Å. Atoms tagged 0 stayed where the potentials put them, and those tagged 2 moved as one body. The undoped stacks' and crystalline oxides' values were calculated beforehand in the DFT code, with the same PAW files. A threshold shift is the vacuum step of a blank, which is the same stack with a layer of HfO₂, less this stack's.", "check_against_measurements": "This method missed its check: for six elements, differences between mean shifts were 0.32 V off, where 0.25 was allowed and predicting no change gives 0.44. That supports a large change's direction, and not its size. The other quantities are unchecked. No measured shift was compared for Ag. No measured shift was compared for B.", "limits": "There is no silicon channel, gate metal or fixed charge, and the layer was put at the interface by hand. The potentials have no explicit long-range electrostatics. PET-MAD's energies favour large dipoles more than r²SCAN's do, so it probably exaggerates differences between layers. The slab's free faces can set its gap. The melt's height is fixed by an assumed volume for each oxide, which the added thickness mostly repeats.", "note": "This is one small glass. Its step scatters from glass to glass by 0.6 to 1.2 V, depending on the layer, so only the mean of many is a prediction. A state's shares are as the DFT code divides it among the atoms, and another division would give other shares.", "zero_of_the_shifts": "The blank only adds HfO₂ to HfO₂, which should shift nothing, yet its vacuum step lies 0.26 ± 0.05 V from that of the stack with no layer, for an unknown cause. So the zero of these shifts is unsure by about that much, and those from the blank were mostly more negative than the measured ones.", "threshold_shift_of_all_cells_V": {"mean": -0.777, "standard_error": 0.094, "cells": 124, "mean_from_the_stack_with_no_layer": -0.51}, "r2SCAN": {"vacuum_step_hafnia_less_silica_eV": -0.854, "slab_gap_eV": 2.58, "highest_filled_state_shares": {"O": 0.45, "Si": 0.0, "Hf": 0.03, "B": 0.0, "Ag": 0.52}, "lowest_empty_state_shares": {"O": 0.43, "Si": 0.03, "Hf": 0.04, "B": 0.0, "Ag": 0.49}, "threshold_shift_V": -0.564, "largest_force_left_eV_per_angstrom": 0.106, "dopants": {"Ag": {"effective_coordination_number": 3.77, "oxygen_bond_angstrom": 2.406, "share_of_its_oxygens_on_Si": 0.3, "share_of_its_oxygens_on_Hf": 0.9}, "B": {"effective_coordination_number": 2.98, "oxygen_bond_angstrom": 1.377, "share_of_its_oxygens_on_Si": 0.5, "share_of_its_oxygens_on_Hf": 0.5}}, "Si_O_Si_bridges": 41, "oxygens_on_one_Si": 14, "O_O_bonds": 0}, "structure_from_the_learned_potentials": {"cell_angstrom": [10.5, 10.5, 29.0], "elements": "O O O O O O Si O O O O O Si Si O O Si O O Si O O Si Si O O O Si O Si Si O O O O O Si O O O Si O O Si Si Si O Si Si Si Si Si O O Si Si O O O O O Si O O Si O O O O O O O Hf O Hf Hf O Hf Hf Hf O Hf O O O O O O O Hf Hf O Hf Hf O O O O Hf O O O Hf O O O O Hf O O O O O Hf O O O Hf Hf Hf O Hf O O O Hf Hf O O O O O O O O O O Hf Hf O O O Hf O B O Ag Ag Ag O Ag Ag O O Ag B O O", "tags": "11011101000011110100001111110101011001101010001011111001111110011000000121112121222212212121211121221121211211122111211112222122112212222121112211111111111111", "positions_angstrom": [[7.97, 2.454, 9.596], [1.573, 1.326, 12.443], [5.738, 10.232, 6.496], [4.685, 3.312, 11.856], [1.047, 6.87, 15.991], [5.933, 0.595, 10.269], [6.43, 6.566, 7.724], [1.724, 6.721, 12.009], [1.25, 0.537, 7.609], [0.655, 1.933, 5.489], [3.642, 8.702, 6.934], [6.142, 5.999, 9.246], [5.885, 2.801, 12.814], [4.84, 6.339, 10.146], [10.059, 1.164, 9.194], [3.441, 7.158, 14.96], [0.728, 7.141, 8.125], [1.683, 2.231, 10.026], [9.621, 7.134, 5.579], [8.644, 1.46, 8.463], [10.139, 5.967, 7.883], [3.02, 0.403, 5.816], [2.327, 6.08, 15.379], [10.334, 2.556, 16.573], [7.704, 6.889, 12.737], [8.144, 0.758, 11.66], [9.885, 7.931, 11.693], [1.145, 5.395, 12.749], [0.461, 9.756, 5.383], [6.314, 7.728, 12.582], [0.999, 1.764, 8.646], [4.394, 2.67, 9.597], [2.16, 6.698, 7.473], [0.985, 7.463, 9.666], [7.319, 3.195, 12.089], [4.944, 6.432, 7.01], [1.363, 0.512, 5.993], [9.894, 2.653, 11.533], [9.528, 8.166, 14.285], [7.773, 0.113, 8.237], [4.461, 1.047, 9.773], [8.379, 9.39, 6.067], [10.433, 1.6, 17.999], [7.14, 9.61, 7.124], [4.124, 10.233, 6.874], [3.674, 7.267, 7.645], [5.887, 1.142, 12.876], [10.28, 2.947, 6.474], [0.929, 7.897, 11.197], [9.279, 7.185, 13.003], [2.509, 0.005, 12.077], [8.363, 2.317, 11.181], [1.436, 4.036, 11.918], [0.056, 8.493, 7.53], [9.87, 8.713, 6.077], [6.596, 0.242, 11.697], [5.578, 3.443, 14.259], [1.558, 9.343, 11.476], [1.968, 5.147, 14.107], [10.083, 5.748, 13.111], [9.019, 1.855, 15.934], [9.252, 5.818, 6.526], [8.962, 2.128, 7.012], [5.289, 6.937, 11.585], [1.008, 2.536, 11.495], [9.746, 4.379, 5.883], [3.961, 7.389, 9.24], [6.796, 8.162, 7.787], [7.65, 5.815, 6.932], [4.055, 0.388, 8.367], [0.745, 3.134, 7.789], [3.492, 0.467, 10.901], [5.123, 6.626, 22.086], [8.694, 1.543, 19.845], [4.071, 9.015, 14.9], [8.66, 5.458, 18.119], [5.122, 2.742, 23.56], [6.821, 8.022, 19.506], [3.373, 4.038, 23.19], [4.889, 0.407, 18.257], [1.623, 2.742, 23.562], [6.874, 9.289, 23.187], [10.373, 0.259, 21.801], [6.873, 2.788, 21.605], [3.389, 9.912, 13.284], [5.126, 7.994, 23.557], [5.123, 10.434, 23.612], [10.138, 4.004, 17.322], [3.371, 2.787, 21.605], [1.633, 5.986, 18.128], [3.373, 9.288, 23.187], [6.457, 7.834, 17.486], [6.871, 4.038, 23.19], [10.436, 2.941, 19.565], [5.115, 6.9, 19.987], [5.011, 3.997, 19.398], [3.373, 0.26, 21.798], [3.423, 1.81, 17.784], [8.621, 6.624, 22.088], [10.376, 8.038, 21.601], [7.921, 9.432, 16.487], [8.232, 9.428, 19.222], [10.373, 9.286, 23.189], [1.253, 2.094, 15.98], [3.374, 5.51, 21.8], [6.774, 1.356, 17.992], [5.255, 9.408, 19.462], [1.623, 6.624, 22.085], [7.019, 4.286, 17.776], [1.614, 1.712, 20.007], [8.456, 6.429, 16.356], [8.624, 7.993, 23.558], [8.623, 10.435, 23.617], [6.827, 3.004, 19.396], [2.912, 9.917, 18.648], [1.839, 6.932, 19.951], [10.374, 2.786, 21.608], [8.654, 0.366, 18.034], [3.521, 8.139, 19.513], [1.735, 0.399, 17.317], [3.259, 7.139, 17.848], [5.124, 1.375, 22.087], [3.374, 8.037, 21.603], [1.623, 5.184, 23.613], [5.123, 5.184, 23.614], [9.763, 7.857, 16.306], [1.623, 1.374, 22.089], [8.624, 2.743, 23.562], [2.718, 5.009, 16.543], [8.198, 6.598, 19.751], [8.619, 5.184, 23.616], [6.872, 5.51, 21.8], [10.474, 9.687, 17.275], [6.877, 8.039, 21.602], [1.623, 7.992, 23.556], [6.876, 0.262, 21.799], [1.624, 10.433, 23.615], [3.334, 2.956, 19.517], [10.372, 4.038, 23.191], [5.481, 9.718, 16.418], [1.671, 4.196, 19.187], [8.72, 4.021, 19.648], [8.625, 1.375, 22.09], [10.371, 5.51, 21.802], [6.643, 8.95, 16.738], [4.046, 4.933, 10.275], [9.044, 0.094, 14.392], [5.061, 5.577, 17.613], [3.462, 3.057, 15.416], [5.041, 1.564, 19.937], [5.71, 5.689, 14.814], [7.054, 3.08, 15.841], [10.295, 6.792, 18.127], [5.718, 7.979, 14.05], [0.14, 8.864, 19.544], [4.389, 3.641, 10.561], [6.62, 9.178, 11.942], [2.697, 10.018, 15.917]]}, "structure_after_r2SCAN": {"cell_angstrom": [10.5, 10.5, 29.0], "elements": "O O O O O O Si O O O O O Si Si O O Si O O Si O O Si Si O O O Si O Si Si O O O O O Si O O O Si O O Si Si Si O Si Si Si Si Si O O Si Si O O O O O Si O O Si O O O O O O O Hf O Hf Hf O Hf Hf Hf O Hf O O O O O O O Hf Hf O Hf Hf O O O O Hf O O O Hf O O O O Hf O O O O O Hf O O O Hf Hf Hf O Hf O O O Hf Hf O O O O O O O O O O Hf Hf O O O Hf O B O Ag Ag Ag O Ag Ag O O Ag B O O", "tags": "11011101000011110100001111110101011001101010001011111001111110011000000121112121222212212121211121221121211211122111211112222122112212222121112211111111111111", "positions_angstrom": [[7.973, 2.402, 9.642], [1.662, 1.242, 12.461], [5.738, 10.232, 6.496], [4.809, 3.461, 11.91], [0.826, 6.398, 16.014], [5.907, 0.35, 10.257], [6.43, 6.566, 7.724], [1.627, 6.61, 12.041], [1.25, 0.537, 7.609], [0.655, 1.933, 5.489], [3.642, 8.702, 6.934], [6.142, 5.999, 9.246], [5.923, 2.751, 12.853], [4.808, 6.291, 10.118], [10.06, 1.16, 9.172], [3.24, 6.76, 14.988], [0.728, 7.141, 8.125], [1.73, 2.096, 10.019], [9.621, 7.134, 5.579], [8.644, 1.46, 8.463], [10.139, 5.967, 7.883], [3.02, 0.403, 5.816], [2.132, 5.666, 15.372], [10.065, 1.949, 16.585], [7.581, 6.689, 12.654], [8.104, 0.621, 11.646], [9.796, 7.801, 11.713], [1.048, 5.216, 12.656], [0.461, 9.756, 5.383], [6.214, 7.58, 12.619], [0.999, 1.764, 8.646], [4.424, 2.535, 9.762], [2.16, 6.698, 7.473], [0.948, 7.428, 9.681], [7.396, 3.076, 12.175], [4.944, 6.432, 7.01], [1.363, 0.512, 5.993], [9.93, 2.444, 11.569], [9.383, 7.728, 14.32], [7.773, 0.113, 8.237], [4.449, 0.909, 9.832], [8.379, 9.39, 6.067], [10.156, 1.014, 18.016], [7.14, 9.61, 7.124], [4.124, 10.233, 6.874], [3.674, 7.267, 7.645], [5.804, 1.097, 12.794], [10.28, 2.947, 6.474], [0.849, 7.801, 11.232], [9.162, 6.916, 12.92], [2.497, -0.15, 12.117], [8.382, 2.185, 11.225], [1.432, 3.938, 11.749], [0.056, 8.493, 7.53], [9.87, 8.713, 6.077], [6.557, 0.118, 11.716], [5.62, 3.298, 14.329], [1.449, 9.251, 11.548], [1.75, 4.843, 14.043], [9.948, 5.479, 12.903], [8.761, 1.197, 15.972], [9.252, 5.818, 6.526], [8.962, 2.128, 7.012], [5.182, 6.903, 11.561], [1.043, 2.396, 11.484], [9.746, 4.379, 5.883], [3.961, 7.389, 9.24], [6.796, 8.162, 7.787], [7.65, 5.815, 6.932], [4.055, 0.388, 8.367], [0.745, 3.134, 7.789], [3.474, 0.241, 10.907], [4.838, 5.999, 22.091], [8.425, 0.928, 19.86], [3.88, 8.593, 14.889], [8.364, 4.831, 18.092], [4.838, 2.115, 23.564], [6.535, 7.398, 19.507], [3.088, 3.411, 23.194], [4.61, -0.202, 18.275], [1.338, 2.115, 23.567], [6.589, 8.662, 23.192], [10.088, -0.368, 21.806], [6.588, 2.161, 21.61], [3.337, 9.699, 13.324], [4.841, 7.367, 23.562], [4.838, 9.807, 23.616], [9.834, 3.411, 17.283], [3.086, 2.16, 21.609], [1.359, 5.4, 18.118], [3.088, 8.661, 23.192], [6.197, 7.244, 17.471], [6.586, 3.411, 23.194], [10.169, 2.336, 19.583], [4.826, 6.29, 19.989], [4.732, 3.395, 19.435], [3.088, -0.367, 21.802], [3.166, 1.233, 17.785], [8.336, 5.997, 22.092], [10.092, 7.412, 21.606], [7.653, 8.86, 16.481], [7.938, 8.814, 19.201], [10.088, 8.659, 23.193], [0.991, 1.504, 16.007], [3.089, 4.884, 21.805], [6.505, 0.783, 18.001], [4.989, 8.796, 19.463], [1.338, 5.997, 22.09], [6.712, 3.703, 17.784], [1.342, 1.105, 20.006], [8.192, 5.85, 16.299], [8.339, 7.366, 23.563], [8.338, 9.808, 23.621], [6.54, 2.409, 19.403], [2.666, 9.338, 18.649], [1.551, 6.31, 19.945], [10.089, 2.159, 21.612], [8.375, -0.217, 18.047], [3.246, 7.542, 19.525], [1.47, -0.174, 17.328], [2.974, 6.565, 17.86], [4.839, 0.748, 22.091], [3.089, 7.41, 21.607], [1.338, 4.557, 23.617], [4.838, 4.557, 23.619], [9.523, 7.305, 16.33], [1.338, 0.747, 22.094], [8.34, 2.116, 23.567], [2.464, 4.513, 16.48], [7.91, 5.971, 19.727], [8.334, 4.557, 23.62], [6.587, 4.883, 21.804], [10.214, 9.094, 17.307], [6.592, 7.412, 21.606], [1.338, 7.366, 23.561], [6.591, -0.365, 21.804], [1.339, 9.806, 23.619], [3.059, 2.358, 19.534], [10.087, 3.411, 23.196], [5.231, 9.174, 16.467], [1.399, 3.581, 19.147], [8.452, 3.412, 19.626], [8.34, 0.748, 22.095], [10.086, 4.883, 21.806], [6.385, 8.375, 16.744], [4.056, 4.856, 10.18], [8.812, -0.481, 14.41], [4.735, 4.936, 17.552], [3.405, 2.558, 15.71], [4.764, 0.954, 19.945], [6.264, 5.435, 15.105], [6.79, 2.277, 15.838], [10.002, 6.174, 18.098], [5.599, 7.69, 14.09], [-0.174, 8.226, 19.548], [4.435, 3.607, 10.612], [6.591, 9.083, 12.137], [2.447, 9.484, 15.926]]}, "run_times": ["melt and quench of 2 cells with the learned potential PET-MAD, 64 runs (158 atoms): 3,214 to 6,331 s each on 4 vCPUs (AMD EPYC, Intel Xeon).", "r²SCAN relaxation, 126 runs (158 atoms): 135 to 856 s each on 16 vCPUs (AMD EPYC, Intel Xeon).", "HSE06 single point, 4 runs (158 atoms): 378 to 540 s each on 16 vCPUs (AMD EPYC)."]}